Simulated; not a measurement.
{"formula": "Ru3Al2Si3", "space_group": "P-1", "property": "point defect", "of": {"defect": "Mg on Al's site", "site": ["Al", "2i", 0.048, 0.643, 0.2681]}, "method": {"name": "HSE06 supercell at one k-point, with the atoms held where r²SCAN left them after a search in PBEsol, and corrected for its size", "program": "VASP 6.6.1, with our DFT code for the band gap and the permittivities, and pydefect 0.10.1 for the correction"}, "notes": ["This method can miss carriers that trap themselves on low-spin Co in its oxides, so it may miss one on Ru here, and a shallow level may in truth be deep.", "Only the nearest neighbours are listed, so longer bonds may be left out.", "A shallow level's depth isn't the hybrid's own, since the model takes its mass and permittivity from the study in r²SCAN.", "The remaining notes are on the crystal's structure and ground state.", "In an intermetallic compound, boride, carbide or silicide of a transition metal, the gap in r²SCAN can be too wide as well as too narrow."], "caution": "Some of these results are doubtful; see the notes after them.", "values": {"host_band_gap_eV": 0.6, "stable_charges": [0, -1], "transition_levels": [{"charges": "0/-1", "above_valence_band_eV": 0.0, "below_conduction_band_eV": 0.6, "kind": "shallow acceptor"}]}, "structure": {"cell": {"a": 4.756, "b": 6.635, "c": 7.817, "alpha": 102.7, "beta": 106.35, "gamma": 100.59}, "sites": [["Ru", "2i", 0.0399, 0.2886, 0.4217], ["Ru", "2i", 0.1372, 0.32, 0.0571], ["Ru", "2i", 0.3683, 0.0269, 0.2343], ["Al", "2i", 0.048, 0.643, 0.2681], ["Al", "2i", 0.4219, 0.6749, 0.0592], ["Si", "2i", 0.1891, 0.9771, 0.8884], ["Si", "2i", 0.2657, 0.0253, 0.5227], ["Si", "2i", 0.4589, 0.5848, 0.6484]], "relaxed_in": "r²SCAN", "starting_structure": "a guess, made by putting other elements into another crystal's structure, and relaxing or resizing it with learned potentials"}, "ground_state": {"method": "r²SCAN", "program": "our DFT code", "energy_above_hull_meV_per_atom": 0, "magnetic_order": "none"}, "notes_on_the_results": {"notes": ["Charges from +1 to −1 were calculated, in a supercell of 80 atoms whose images lie 10.5 Å apart. There, at one mean-value k-point, away from Γ, VASP relaxed nine defect structures with PBEsol, and then, with r²SCAN, the best at each charge that the defect held. A relaxation stops, often at its first step in the second functional, once it is predicted to gain under 4 meV more in the first or 8 meV in the second, and that gain is counted. One that runs out of steps may have up to 50 meV left. The size correction (after Kumagai and Oba) uses a static permittivity of 35 to 43 by axis, from our DFT code's perturbation theory with r²SCAN. That functional gives this crystal a direct gap of only 0.19 eV, so the permittivity is a rough one, from a coarse k-mesh that avoids the points of high symmetry. Of two sites it is on the one that is lowest at a charge of −1, by 0.36 eV in PBEsol. Its other charges were started only there, and on another site its levels may differ.", "VASP then ran HSE06 on two of the defect's structures and on the perfect cell, with the atoms held. Those are the states that were stable in r²SCAN or might become so, and the hybrid hasn't tested any other charge. The valence-band top is the perfect cell's highest level, moved by r²SCAN's step from its k-point to the true top, and the gap of 0.6 eV is HSE06's by our DFT code.", "As the Fermi level rises through the gap, the defect's charge goes from 0 to −1. (0/−1) is shallow: no deeper state of its hole was found, and a hydrogen-like model with a calculated band mass of 0.22 free-electron masses binds it by under 0.01 eV. No positive state was found to be stable in the gap.", "Counting from the valence-band top, the study from r²SCAN's energies, in the same gap, has (0/−1) shallow, under 0.01 eV from the valence-band top by a hydrogen-like model.", "At a charge of −1, it has 5 Ru at 2.60 to 2.87 Å, 4 Si at 2.66 to 3.16 Å and 3 Al at 2.77 to 3.08 Å, where Al had 5 Ru at 2.53 to 2.87 Å, 4 Si at 2.67 to 3.21 Å and 3 Al at 2.74 to 3.04 Å.", "In HSE06 some of the charge is in a band at a charge of 0, so that state is left out.", "These further numbers aren't settled. A state at a charge of 0 isn't counted, since some of the charge is in a band. If it is counted, then by HSE06's own states, at 0 and −1, (0/−1) lies 0.25 eV inside the valence band. The energy of so spread a hole depends on the cell. At its one k-point, the perfect crystal's highest filled level lies 0.45 eV below the valence-band top, and the hole gains up to 0.12 eV by exchange with itself."], "on_the_method": {"known_error": "Only two deep acceptors' levels were checked, which were 0.06 and 0.13 eV deeper than measured."}}, "run_times": {"this_property": ["Our DFT code, r²SCAN single point (16 atoms, 45 k-points): 10 s on 4 vCPUs (AMD EPYC).", "Our DFT code, HSE06 single point with band energies, 2 runs (16 atoms, 72 k-points): 4.1 min (bands at 5 k-points) and 4.9 min (bands at 7 k-points) on 16 vCPUs (AMD EPYC).", "Our DFT code, r²SCAN single point with band energies (16 atoms, 96 k-points, bands at 4 k-points): 7 s on 16 vCPUs (AMD EPYC).", "Our DFT code, r²SCAN DFPT permittivity and Born charges with their ground state (16 atoms, 45 k-points): 2.4 min on 16 vCPUs (AMD EPYC).", "Our DFT code, r²SCAN DFPT Γ-point phonons with their ground state (16 atoms, 45 k-points): 44 s on 16 vCPUs (AMD EPYC).", "pydefect, finite-size charge corrections, 9 runs: 2 to 3 s each on 4 vCPUs (AMD EPYC), summing to 24 s.", "Its runs, timed or not, include those on the perfect crystal, and the semilocal search for the defect's structures."]}}